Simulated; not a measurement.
{"formula": "NaTbP2S6", "space_group": "P-1", "property": "elastic stiffness", "method": {"name": "r²SCAN, from the stresses under strains of about 1% with the atoms relaxed, at 0 K", "program": "our DFT code", "known_error": "In our tests of r²SCAN on semiconductors and insulators without moments, the bulk modulus was typically 6% from the measured one (167 crystals), and the shear modulus 4%, mostly too high (57)."}, "notes": ["The constants are the independent ones, in Voigt's notation, with x along a and y in the plane of a and b.", "The first three moduli are a polycrystal's, as Hill's means of Reuss's and Voigt's bounds, and they give the sound speeds and the Debye temperature. The hydrostatic bulk modulus is a single crystal's, in the limit of zero pressure. The minimum conductivity is Cahill's estimate of what vibrations alone would carry in the same solid fully disordered, at high temperature, and isn't the crystal's.", "An elastically stable crystal can still have unstable vibrations.", "With 4f held in the core, any softening from those electrons' order or their response to a strain is left out. In our tests on 19 such crystals of trivalent lanthanides, eight of them elements, the bulk modulus was typically 4% from the measured one.", "The remaining notes are on the crystal's structure and ground state.", "Tb is calculated as trivalent, with its 4f electrons held in the core, so their moment and levels are left out. Its PAW file is pslibrary's, regenerated with an added f projector that was set by agreement with VASP.", "The gap in r²SCAN is usually too narrow, but the 4f levels that are left out, above all Pr's and Tb's, can really lie inside a wide gap, and make the real one narrower still."], "values": {"bulk_modulus_GPa": 29.3, "shear_modulus_GPa": 16.6, "young_modulus_GPa": 42.0, "poisson_ratio": 0.26, "elastically_stable": true, "elastic_constants_GPa": {"C11": 50.5, "C12": 14.5, "C13": 16.4, "C22": 51.8, "C23": 24.5, "C33": 60.4, "C44": 23.0, "C55": 14.9, "C66": 13.7, "C14": -3.3, "C15": 2.6, "C16": -2.2, "C24": -4.5, "C25": 1.9, "C26": -2.9, "C34": -9.4, "C35": 2.7, "C36": 2.4, "C45": -0.3, "C46": 0.2, "C56": -3.0}, "density_g_per_cm3": 3.18, "hydrostatic_bulk_modulus_GPa": 28.2, "bulk_modulus_bounds_GPa": [28.2, 30.4], "shear_modulus_bounds_GPa": [15.8, 17.5], "universal_anisotropy_index": 0.6, "bulk_over_shear_modulus": 1.76, "young_moduli_along_x_y_z_GPa": [44.1, 39.7, 43.2], "linear_compressibilities_along_x_y_z_per_TPa": [14.2, 11.9, 9.25], "longitudinal_sound_speed_km_per_s": 4.02, "transverse_sound_speed_km_per_s": 2.29, "mean_sound_speed_km_per_s": 2.54, "debye_temperature_K": 267, "minimum_lattice_thermal_conductivity_W_per_m_K": 0.6}, "structure": {"cell": {"a": 6.945, "b": 7.171, "c": 9.165, "alpha": 87.12, "beta": 87.93, "gamma": 87.78}, "sites": [["Na", "2i", 0.0302, 0.1015, 0.223], ["Tb", "2i", 0.4789, 0.6186, 0.2484], ["P", "2i", 0.1474, 0.5393, 0.5289], ["P", "2i", 0.4344, 0.8925, 0.9356], ["S", "2i", 0.1456, 0.5346, 0.7497], ["S", "2i", 0.1957, 0.7889, 0.4285], ["S", "2i", 0.2068, 0.8008, 0.0599], ["S", "2i", 0.3327, 0.3368, 0.4525], ["S", "2i", 0.3574, 0.3168, 0.0618], ["S", "2i", 0.3724, 0.0181, 0.7412]], "relaxed_in": "r²SCAN", "starting_structure": "a calculated one from the Open Quantum Materials Database"}, "ground_state": {"method": "r²SCAN", "program": "our DFT code", "energy_above_hull_meV_per_atom": 0, "magnetic_order_without_4f_moments": "none"}, "run_times": {"this_property": ["Our DFT code, r²SCAN relaxation in a fixed cell for the elastic constants, 13 runs (20 atoms, 48 k-points): from 22 s (4 steps) to 38 s (6 steps) on 16 vCPUs (AMD EPYC), summing to 6.8 min."]}}